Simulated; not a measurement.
{"formula": "Zn2Al2S5", "space_group": "P2_1", "property": "electric field gradients and quadrupole couplings", "method": {"name": "r²SCAN", "program": "dft", "known_error": "In our tests on 74 crystals, 83 quadrupole couplings of various elements lay typically 10% from the measured ones, and within 25% four times in five, though small ones can be far off."}, "notes": ["The gradients are for atoms at rest. Vzz is the tensor's principal value of largest size. A coupling is the size of eQVzz/h, for the isotope's tabulated quadrupole moment Q (Stone, IAEA, INDC(NDS)-0833, 2021). A site's number counts its element's sites in the structure's order.", "The remaining notes are on the crystal's structure and ground state.", "The gap in r²SCAN is typically 20 to 30% too narrow, by our tests."], "caution": "Some of these results are doubtful; see the notes after them.", "values": {"sites": {"Zn1": {"Vzz_1e21_V_per_m2": -3.2, "asymmetry": 0.49, "isotope": "67Zn", "quadrupole_coupling_size_MHz": 9.44, "highest_NQR_line_MHz": 2.71}, "Zn2": {"Vzz_1e21_V_per_m2": 2.8, "asymmetry": 0.7, "isotope": "67Zn", "quadrupole_coupling_size_MHz": 8.27, "highest_NQR_line_MHz": 2.3}, "Al1": {"Vzz_1e21_V_per_m2": -0.66, "asymmetry": 0.77, "Vzz_axis": "towards a neighbouring S", "isotope": "27Al", "quadrupole_coupling_size_MHz": 2.33, "highest_NQR_line_MHz": 0.639}, "Al2": {"Vzz_1e21_V_per_m2": -0.66, "asymmetry": 0.96, "Vzz_axis": "towards a neighbouring S", "isotope": "27Al", "quadrupole_coupling_size_MHz": 2.34, "highest_NQR_line_MHz": 0.622}, "S1": {"Vzz_1e21_V_per_m2": 1.65, "asymmetry": 0.67, "isotope": "33S", "quadrupole_coupling_size_MHz": 2.77, "highest_NQR_line_MHz": 1.48}, "S2": {"Vzz_1e21_V_per_m2": -7.85, "asymmetry": 0.23, "isotope": "33S", "quadrupole_coupling_size_MHz": 13.2, "highest_NQR_line_MHz": 6.64}, "S3": {"Vzz_1e21_V_per_m2": -7.27, "asymmetry": 0.1, "isotope": "33S", "quadrupole_coupling_size_MHz": 12.2, "highest_NQR_line_MHz": 6.11}, "S4": {"Vzz_1e21_V_per_m2": -8.34, "asymmetry": 0.22, "isotope": "33S", "quadrupole_coupling_size_MHz": 14.0, "highest_NQR_line_MHz": 7.06}, "S5": {"Vzz_1e21_V_per_m2": -7.81, "asymmetry": 0.14, "isotope": "33S", "quadrupole_coupling_size_MHz": 13.1, "highest_NQR_line_MHz": 6.57}}}, "structure": {"cell": {"a": 6.508, "b": 6.148, "c": 9.895, "beta": 109.16}, "sites": [["Zn", "2a", 0.0304, 0, 0.3893], ["Zn", "2a", 0.2388, 0.9863, 0.8077], ["Al", "2a", 0.1614, 0.4996, -0.0001], ["Al", "2a", 0.3712, 0.4972, 0.3968], ["S", "2a", 0.0406, 0.6156, 0.4009], ["S", "2a", 0.1639, 0.1299, 0.0037], ["S", "2a", 0.2433, 0.6119, 0.8091], ["S", "2a", 0.3758, 0.1286, 0.4057], ["S", "2a", 0.4276, 0.6228, 0.1983]], "relaxed_in": "r²SCAN", "starting_structure": "a calculated one from the Materials Project"}, "ground_state": {"method": "r²SCAN", "program": "dft", "energy_above_hull_meV_per_atom": 15, "magnetic_order": "none"}, "notes_on_the_results": {"notes": ["By Löwdin's projections, Al1's p orbital along the axis of Vzz holds 0.54 electrons, and the two across it 0.54 each on average; Al2's p orbital along the axis of Vzz holds 0.54 electrons, and the two across it 0.53 each on average. These counts move charge from anions to cations, so they compare only between sites with like neighbours, and to about 0.03 electron. In our tests an imbalance of under 0.2 electron followed the gradient poorly.", "Where the asymmetry is near 1, Vzz's sign and axis say little."]}, "run_times": {"this_property": ["r²SCAN single point with electric field gradients (18 atoms, 100 k-points): 13 s on 16 vCPUs (AMD EPYC).", "r²SCAN single point (18 atoms, 100 k-points): 15 s on 16 vCPUs (AMD EPYC).", "Together these used 7.5 vCPU-minutes."]}}